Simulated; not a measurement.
{"formula": "PtGeS", "space_group": "Pca2_1", "property": "Seebeck coefficient against doping and temperature", "of": {"carriers": "holes"}, "method": {"name": "Boltzmann equation at a constant relaxation time, on HSE06's bands with spin–orbit coupling, as our own script fitted them to its levels and r²SCAN's", "program": "The DFT code and BoltzTraP2 26.3.1"}, "notes": ["BoltzTraP2 interpolated the bands from 523 k-points that symmetry leaves distinct, and misses further points near the edges by about 3 meV.", "Each mass is that of one parabolic band with as many holes and the same conductivity or Seebeck coefficient.", "The values without an axis are for grains of all orientations side by side.", "While one sign of carrier conducts, the coefficient depends on how the relaxation time changes with energy, and not on its length. The second set of values has scattering in proportion to the density of states, which in doped crystals missed measurements by more, nearly always falling short, and sometimes had the wrong sign.", "The highest power factor is sought among the dopings of 10¹⁷ to 10²¹ per cm³ that give the coefficient the carriers' own sign, and leave the Fermi level within 0.5 eV of the gap.", "Doping only moves the Fermi level in the static crystal's bands, which is crude at 10²¹ per cm³. Phonon drag and polarons are left out, and whether the crystal can be so doped or so heated isn't calculated."], "caution": "Some of these results are doubtful; see the notes after them.", "structure": {"cell": {"a": 5.896, "b": 5.936, "c": 5.868}, "sites": [["Pt", "4a", 0.003, 0.2498, 0], ["Ge", "4a", 0.1132, 0.1317, 0.3864], ["S", "4a", 0.1136, 0.637, 0.1109]], "relaxed_in": "r²SCAN", "starting_structure": "a calculated one from the Materials Project"}, "values": {"net_doping_per_cm3": [1e+18, 1e+19, 1e+20, 1e+21], "seebeck_coefficient_microvolt_per_K": {"300 K": [531, 338, 174, 63], "600 K": [660, 462, 273, 113], "900 K": [720, 524, 328, 149]}, "seebeck_coefficient_with_scattering_by_density_of_states_microvolt_per_K": {"300 K": [423, 232, 81, 20], "600 K": [550, 354, 172, 49], "900 K": [621, 428, 236, 81]}, "seebeck_coefficient_by_axis_microvolt_per_K": {"a": {"300 K": [519, 326, 161, 64], "600 K": [649, 452, 264, 113], "900 K": [716, 519, 325, 150]}, "b": {"300 K": [528, 335, 170, 60], "600 K": [655, 458, 268, 112], "900 K": [718, 520, 325, 148]}, "c": {"300 K": [556, 363, 199, 67], "600 K": [681, 483, 290, 114], "900 K": [730, 533, 337, 149]}}, "conductivity_over_relaxation_time_1e18_per_ohm_m_s": {"300 K": [0.064, 0.64, 6.1, 48], "600 K": [0.054, 0.54, 5.2, 43], "900 K": [0.045, 0.45, 4.4, 37]}, "conductivity_over_relaxation_time_by_axis_1e18_per_ohm_m_s": {"a": {"300 K": [0.066, 0.65, 6.0, 41], "600 K": [0.05, 0.5, 4.8, 37], "900 K": [0.04, 0.4, 3.9, 33]}, "b": {"300 K": [0.087, 0.86, 8.2, 59], "600 K": [0.071, 0.7, 6.8, 54], "900 K": [0.057, 0.57, 5.6, 47]}, "c": {"300 K": [0.039, 0.4, 4.2, 44], "600 K": [0.041, 0.41, 4.1, 37], "900 K": [0.036, 0.36, 3.6, 32]}}, "undoped_seebeck_coefficient_microvolt_per_K": {"900 K": -204}, "undoped_seebeck_coefficient_with_scattering_by_density_of_states_microvolt_per_K": {"900 K": -633}, "undoped_seebeck_coefficient_by_axis_microvolt_per_K": {"a": {"900 K": -241}, "b": {"900 K": 17}, "c": {"900 K": -375}}, "undoped_conductivity_over_relaxation_time_1e18_per_ohm_m_s": {"900 K": 0.0022}, "undoped_conductivity_over_relaxation_time_by_axis_1e18_per_ohm_m_s": {"a": {"900 K": 0.0021}, "b": {"900 K": 0.0022}, "c": {"900 K": 0.0024}}, "undoped_carriers_of_each_sign_per_cm3": {"900 K": 1.8e+16}, "fermi_level_below_the_valence_band_top_eV": {"300 K": [-0.08, -0.02, 0.06, 0.2], "600 K": [-0.24, -0.12, 0.0, 0.17], "900 K": [-0.44, -0.26, -0.08, 0.14]}, "conductivity_mass_in_electron_masses": {"300 K": [0.44, 0.44, 0.46, 0.59], "600 K": [0.52, 0.52, 0.54, 0.66], "900 K": [0.63, 0.63, 0.64, 0.76]}, "seebeck_mass_in_electron_masses": {"300 K": [1.3, 1.4, 1.6, 2.1], "600 K": [1.8, 1.8, 1.9, 2.1], "900 K": [2.0, 2.0, 2.0, 2.0]}, "highest_power_factor_over_relaxation_time_1e10_W_per_m_K2_s": {"300 K": 23, "600 K": 58, "900 K": 84}, "doping_at_that_power_factor_per_cm3": {"300 K": 4e+20, "600 K": 6e+20, "900 K": 8e+20}, "seebeck_coefficient_at_that_power_factor_microvolt_per_K": {"300 K": 105, "600 K": 149, "900 K": 168}, "gap_of_these_bands_eV": 1.39}, "ground_state": {"method": "r²SCAN", "program": "dft", "energy_above_hull_meV_per_atom": 0, "magnetic_order": "none"}, "notes_on_the_results": {"notes": ["The bands are r²SCAN's, corrected by a fit to HSE06's own levels at 38 k-points. Near the edges the fit misses a point that is left out of it by about 6 meV, on average.", "The bands have a gap of 1.39 eV, against a gap of 1.05 eV in r²SCAN with spin–orbit coupling.", "Within 0.3 eV of their top, the valence bands have maxima at a point near k = (0.38, 0.37, 0) (4 valleys, with one spin), at a point near k = (0.38, 0.37, 0) (4 valleys, with one spin, 0.03 eV lower), at a point near k = (0, 0.38, 0.33) (4 valleys, with one spin, 0.07 eV lower), at a point near k = (0.38, 0, 0.4) (4 valleys, with one spin, 0.09 eV lower) and further off at other points. Here k is in the reciprocal axes of the conventional cell. Valleys with a barrier of under 15 meV between them count as one. Where the coupling parts the spins, a valley that is named for a point may lie beside it.", "The undoped values hang on the gap, and the coefficient above all on the assumption that electrons and holes have the same relaxation time. At 900 K they hold only for a perfect crystal, since a real one's defects can outnumber so few carriers. At 300 and 600 K the gap is too wide for the sums to give them.", "The remaining notes are on the crystal's structure and ground state.", "At its size, the gap in r²SCAN is typically 20 to 40% too narrow, by our tests, and can be under half the real one."], "on_the_method": {"known_error": "In our only tests with gaps over 1 eV in r²SCAN, on three oxides and TiCoSb, whose gaps reach 2.2 eV, it fell short of all 14 measured coefficients, typically by a third."}}, "run_times": {"this_property": ["r²SCAN+SOC single point with band energies, 12 runs (12 atoms, 54 k-points): from 15 s (bands at 8 k-points) to 52 s (bands at 87 k-points) on 16 vCPUs (AMD EPYC), summing to 7.0 min.", "Gaussian-process model of a hybrid's correction to the bands, 3 runs: 5 s each on 4 vCPUs (AMD EPYC), summing to 15 s.", "HSE06+SOC single point with band energies, 3 runs (12 atoms, 3×3×3 k-mesh, light settings): from 3.3 min (bands at 9 k-points) to 6.1 min (bands at 12 k-points) on 16 vCPUs (AMD EPYC), summing to 13 min.", "BoltzTraP2, band interpolation and Boltzmann transport (12 atoms, 22 bands, 523 irreducible k-points): 28 s on 4 vCPUs (AMD EPYC).", "BoltzTraP2, band interpolation and search for valleys (12 atoms, 22 bands, 523 irreducible k-points): 19 s on 4 vCPUs (AMD EPYC).", "Together these used 5.3 vCPU-hours."]}}